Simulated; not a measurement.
{"formula": "Ni3Se2", "space_group": "R32", "property": "electric field gradients and quadrupole couplings", "method": {"name": "r²SCAN", "program": "our DFT code", "known_error": "In our tests on 74 crystals, 83 quadrupole couplings of various elements lay typically 10% from the measured ones, and within 25% four times in five, though small ones can be far off."}, "notes": ["The gradients are for atoms at rest. Vzz is the tensor's principal value of largest size. A coupling is the size of eQVzz/h, for the isotope's tabulated quadrupole moment Q (Stone, IAEA, INDC(NDS)-0833, 2021).", "The gradient at Ni is less sure than the known error says. In our repeats of gradients over 0.3 × 10²¹ V/m² that passed our other checks, our DFT code's and VASP's sizes differed by over a quarter at 17 of 48 sites of Ni and 12 of 44 of Ir, against 4% of all others."], "caution": "Some of these results are doubtful; see the notes after them.", "values": {"sites": {"Ni": {"Vzz_1e21_V_per_m2": -1.97, "asymmetry": 0.98, "isotope": "61Ni", "quadrupole_coupling_size_MHz": 7.72, "highest_NQR_line_MHz": 4.43}, "Se": {"Vzz_1e21_V_per_m2": 2.09, "asymmetry": 0.0}}}, "structure": {"cell": {"a": 5.978, "c": 7.202}, "sites": [["Ni", "9d", 0.2473, 0, 0], ["Se", "6c", 0, 0, 0.2575]], "relaxed_in": "r²SCAN", "starting_structure": "a measured one from the Crystallography Open Database"}, "ground_state": {"method": "r²SCAN", "program": "our DFT code", "energy_above_hull_meV_per_atom": 0, "magnetic_order": "none"}, "notes_on_the_results": {"notes": ["By Löwdin's projections, Ni's d orbitals hold 8.91 electrons, and dxy + dx²−y² − (dxz + dyz)/2 − dz² is −0.16, with z along the axis of Vzz. These counts move charge from anions to cations, so they compare only between sites with like neighbours, and to about 0.03 electron. A positive imbalance makes Vzz more positive, but uneven p orbitals, which aren't counted, often outweigh it.", "At Se, a coarser mesh of k-points may change the gradient by up to a quarter, or by 0.04 × 10²¹ V/m² where it is small.", "Where the asymmetry is near 1, Vzz's sign and axis say little."]}, "run_times": {"this_property": ["Our DFT code, r²SCAN single point with electric field gradients (5 atoms, 5,488 k-points): 16 s on 16 vCPUs (AMD EPYC).", "Our DFT code, r²SCAN single point with electric field gradients (5 atoms, 2,916 k-points): 22 s on 4 vCPUs (AMD EPYC).", "Our DFT code, r²SCAN single point (5 atoms, 1,372 k-points): 16 s on 4 vCPUs (AMD EPYC).", "Together these used 6.8 vCPU-minutes."]}}